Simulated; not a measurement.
{"material": "amorphous SiO₂/largely crystalline HfO₂ with an oxide layer of 50% Nb and 50% Ti", "family": "dipole layers between amorphous silica and largely crystalline hafnia", "design": {"dopant": "Nb", "codopant": "Ti", "share": 50}, "added_cations_1e14_per_cm2": {"Nb": 3.63, "Ti": 3.63}, "method": "Learned potentials made this structure. NEP89 quenched the two films, and PET-MAD relaxed them, and then, with every mass set to 25 u, melted the middle of the stack at 5000 K, held it at 3200 K for 4.5 ps, cooled it to 1400 K in 9 ps and then to 100 K, and relaxed it. r²SCAN at 500 eV (PAW, Γ point, dipole correction) then relaxed it for up to 12 steps, towards 0.12 eV/Å. Atoms tagged 0 stayed where the potentials put them, and those tagged 2 moved as one body. The undoped stacks' and crystalline oxides' values were calculated beforehand in the DFT code, with the same PAW files. A threshold shift is the vacuum step of a blank, which is the same stack with a layer of HfO₂, less this stack's.", "check_against_measurements": "This method missed its check: for six elements, differences between mean shifts were 0.32 V off, where 0.25 was allowed and predicting no change gives 0.44. That supports a large change's direction, and not its size. The other quantities are unchecked. No measured shift was compared for Nb. Measured with Ti alone, in other stacks: about +0.25 V for 1 nm of its oxide (Maeng et al., Applied Physics Letters 96, 082905, 2010).", "limits": "There is no silicon channel, gate metal or fixed charge, and the layer was put at the interface by hand. The potentials have no explicit long-range electrostatics. PET-MAD's energies favour large dipoles more than r²SCAN's do, so it probably exaggerates differences between layers. The slab's free faces can set its gap. The melt's height is fixed by an assumed volume for each oxide, which the added thickness mostly repeats.", "note": "This is one small glass. Its step scatters from glass to glass by 0.6 to 1.2 V, depending on the layer, so only the mean of many is a prediction. A state's shares are as the DFT code divides it among the atoms, and another division would give other shares.", "zero_of_the_shifts": "The blank only adds HfO₂ to HfO₂, which should shift nothing, yet its vacuum step lies 0.26 ± 0.05 V from that of the stack with no layer, for an unknown cause. So the zero of these shifts is unsure by about that much, and those from the blank were mostly more negative than the measured ones. This layer's mean shift is negative from the blank and positive from the stack with no layer, so the calculation doesn't show which way it moves a threshold.", "threshold_shift_of_all_cells_V": {"mean": -0.101, "standard_error": 0.06, "cells": 127, "mean_from_the_stack_with_no_layer": 0.162}, "r2SCAN": {"vacuum_step_hafnia_less_silica_eV": -0.974, "slab_gap_eV": 3.37, "highest_filled_state_shares": {"Si": 0.0, "O": 0.94, "Hf": 0.06, "Ti": 0.0, "Nb": 0.0}, "lowest_empty_state_shares": {"Si": 0.01, "O": 0.24, "Hf": 0.02, "Ti": 0.43, "Nb": 0.3}, "threshold_shift_V": -0.859, "largest_force_left_eV_per_angstrom": 0.088, "dopants": {"Nb": {"effective_coordination_number": 4.52, "oxygen_bond_angstrom": 1.904, "share_of_its_oxygens_on_Si": 0.26, "share_of_its_oxygens_on_Hf": 0.58}, "Ti": {"effective_coordination_number": 4.02, "oxygen_bond_angstrom": 1.837, "share_of_its_oxygens_on_Si": 0.29, "share_of_its_oxygens_on_Hf": 0.29}}, "Si_O_Si_bridges": 39, "oxygens_on_one_Si": 18, "O_O_bonds": 0}, "structure_from_the_learned_potentials": {"cell_angstrom": [10.5, 10.5, 30.0], "elements": "Si O O O O Si O Si O O O O O O O O Si O O O O Si Si O Si Si Si Si O O O O O O O O O Si O O O Si Si O O O Si O Si Si Si Si O O Si O O O O O O O Si Si O O Si Si O Si O O Hf O O O Hf O O Hf O Hf Hf Hf O O O Hf Hf Hf O O O O O O O O O O O Hf O Hf Hf O O O Hf Hf O Hf O Hf O O O O O Hf Hf O O O O O Hf O O O O Hf Hf O Hf O O O O O O O Hf Hf Ti O Nb O O O O O O Nb O O O Ti O O Ti Ti O O Nb O O Nb O O", "tags": "11111001100110100000000001110111011111111100100110011011011010110000000121211111112121121212121212212222112111111121222221222111221221112222122211111111111111111111111111", "positions_angstrom": [[2.736, 0.328, 11.453], [5.614, 3.576, 10.955], [10.267, 9.864, 12.477], [3.058, 1.836, 11.935], [4.093, 10.42, 10.711], [8.188, 0.898, 7.086], [1.486, 5.811, 5.438], [7.11, 0.856, 13.97], [1.245, 4.167, 15.738], [5.612, 6.841, 7.434], [10.018, 4.666, 8.697], [8.081, 3.332, 10.037], [1.169, 7.687, 11.661], [2.063, 1.444, 8.057], [6.888, 1.31, 19.268], [3.98, 1.221, 6.109], [5.26, 0.381, 6.68], [0.76, 6.857, 7.753], [5.217, 0.581, 8.28], [10.128, 4.132, 6.19], [8.543, 2.496, 7.413], [6.962, 6.324, 8.232], [1.515, 7.2, 6.347], [6.756, 0.891, 6.274], [4.861, 9.972, 9.388], [1.783, 6.161, 11.589], [9.344, 2.393, 10.504], [7.232, 2.765, 19.919], [9.312, 0.175, 6.112], [4.151, 5.426, 15.688], [7.54, 5.185, 11.919], [3.274, 6.09, 12.183], [3.102, 7.544, 6.56], [8.662, 9.127, 10.682], [8.227, 1.962, 14.374], [4.133, 1.144, 18.574], [6.245, 9.414, 9.988], [0.223, 3.82, 12.894], [1.558, 0.119, 10.369], [10.266, 1.696, 9.355], [6.524, 5.498, 9.537], [8.445, 3.478, 14.881], [1.259, 4.335, 6.151], [4.125, 8.691, 8.695], [1.598, 5.702, 10.034], [7.865, 5.227, 7.367], [2.407, 1.551, 6.427], [9.506, 9.246, 16.323], [0.982, 8.866, 12.72], [0.943, 5.465, 8.574], [9.067, 4.085, 7.446], [7.709, 9.157, 9.381], [9.119, 3.563, 16.342], [0.387, 9.993, 7.976], [8.813, 10.187, 11.892], [6.281, 9.844, 17.614], [1.448, 0.438, 5.731], [8.671, 1.19, 11.337], [5.983, 1.611, 13.016], [7.754, 7.709, 8.665], [9.417, 4.223, 13.788], [8.077, 10.421, 8.432], [6.997, 4.407, 10.622], [1.914, 9.625, 19.996], [0.643, 8.482, 5.794], [5.111, 9.277, 6.355], [0.287, 9.986, 6.353], [4.492, 8.036, 7.238], [2.027, 2.975, 5.693], [0.948, 0.635, 8.978], [1.867, 4.512, 7.654], [10.299, 3.258, 11.44], [8.431, 9.717, 23.024], [6.09, 6.117, 20.532], [4.55, 9.71, 24.51], [8.673, 2.69, 20.704], [10.228, 7.844, 20.465], [3.51, 0.787, 15.198], [8.742, 6.16, 20.894], [5.069, 0.851, 16.627], [3.363, 9.599, 20.737], [4.9, 7.821, 20.476], [0.596, 0.955, 24.121], [2.413, 2.603, 18.821], [7.316, 0.968, 22.741], [6.518, 7.976, 19.147], [1.908, 8.996, 16.773], [5.848, 0.963, 24.135], [0.437, 10.362, 17.261], [3.188, 6.201, 23.03], [6.449, 6.467, 17.222], [1.741, 9.703, 24.548], [4.41, 9.169, 16.159], [4.55, 6.204, 24.512], [3.632, 6.186, 20.933], [1.743, 6.2, 24.549], [2.329, 9.864, 12.726], [6.996, 6.216, 24.562], [1.746, 2.702, 24.548], [4.091, 7.785, 18.581], [4.6, 4.46, 22.547], [0.598, 7.953, 24.126], [4.596, 0.958, 22.549], [0.598, 4.453, 24.124], [4.971, 1.015, 20.399], [8.55, 7.165, 14.286], [4.553, 2.712, 24.504], [6.859, 4.141, 19.161], [7.632, 9.73, 19.235], [10.353, 4.589, 20.342], [3.321, 7.781, 14.34], [10.218, 0.95, 20.462], [1.224, 8.473, 19.13], [4.826, 4.545, 20.468], [9.843, 0.967, 22.537], [3.431, 2.646, 20.735], [9.848, 7.962, 22.542], [4.601, 7.952, 22.552], [9.801, 9.716, 24.495], [5.847, 4.463, 24.137], [8.434, 6.216, 23.03], [5.914, 9.762, 20.585], [7.318, 7.964, 22.744], [6.996, 2.714, 24.557], [6.993, 9.714, 24.554], [8.691, 9.83, 20.953], [7.629, 6.174, 19.107], [6.377, 0.308, 15.238], [2.07, 0.953, 22.733], [9.802, 6.211, 24.503], [1.61, 0.529, 19.202], [8.432, 2.717, 23.026], [3.186, 9.704, 23.031], [1.073, 0.27, 15.29], [1.834, 2.155, 15.397], [0.818, 6.214, 20.633], [9.845, 4.465, 22.541], [2.074, 7.952, 22.74], [7.318, 4.47, 22.746], [2.07, 4.452, 22.735], [0.744, 2.682, 20.313], [9.804, 2.713, 24.497], [5.849, 7.96, 24.139], [3.186, 2.704, 23.026], [9.865, 7.816, 15.348], [3.232, 2.846, 16.762], [4.689, 2.757, 12.361], [4.261, 3.977, 13.545], [8.891, 7.959, 18.97], [0.942, 1.87, 17.245], [0.854, 8.338, 14.257], [10.315, 6.46, 16.473], [9.443, 0.304, 18.694], [2.693, 9.397, 15.196], [0.749, 9.749, 21.147], [1.236, 4.334, 18.521], [5.979, 2.76, 20.995], [4.597, 4.082, 16.841], [9.301, 5.018, 18.668], [4.044, 4.21, 18.651], [7.41, 5.869, 13.623], [4.051, 6.162, 13.933], [5.778, 6.602, 13.637], [7.148, 4.452, 14.749], [0.072, 4.674, 17.01], [1.081, 2.69, 13.628], [7.745, 10.138, 13.101], [5.452, 8.057, 17.389], [0.903, 5.248, 12.592], [5.773, 2.738, 16.542]]}, "structure_after_r2SCAN": {"cell_angstrom": [10.5, 10.5, 30.0], "elements": "Si O O O O Si O Si O O O O O O O O Si O O O O Si Si O Si Si Si Si O O O O O O O O O Si O O O Si Si O O O Si O Si Si Si Si O O Si O O O O O O O Si Si O O Si Si O Si O O Hf O O O Hf O O Hf O Hf Hf Hf O O O Hf Hf Hf O O O O O O O O O O O Hf O Hf Hf O O O Hf Hf O Hf O Hf O O O O O Hf Hf O O O O O Hf O O O O Hf Hf O Hf O O O O O O O Hf Hf Ti O Nb O O O O O O Nb O O O Ti O O Ti Ti O O Nb O O Nb O O", "tags": "11111001100110100000000001110111011111111100100110011011011010110000000121211111112121121212121212212222112111111121222221222111221221112222122211111111111111111111111111", "positions_angstrom": [[2.721, 0.297, 11.453], [5.632, 3.554, 10.976], [10.255, 9.803, 12.504], [3.032, 1.808, 11.931], [4.086, 10.421, 10.704], [8.188, 0.898, 7.086], [1.486, 5.811, 5.438], [7.065, 0.799, 13.978], [1.224, 4.058, 15.788], [5.612, 6.841, 7.434], [10.018, 4.666, 8.697], [8.094, 3.307, 10.049], [1.158, 7.621, 11.687], [2.063, 1.444, 8.057], [6.846, 1.222, 19.311], [3.98, 1.221, 6.109], [5.26, 0.381, 6.68], [0.76, 6.857, 7.753], [5.217, 0.581, 8.28], [10.128, 4.132, 6.19], [8.543, 2.496, 7.413], [6.962, 6.324, 8.232], [1.515, 7.2, 6.347], [6.756, 0.891, 6.274], [4.861, 9.972, 9.388], [1.8, 6.107, 11.605], [9.352, 2.367, 10.521], [7.179, 2.678, 19.958], [9.312, 0.175, 6.112], [4.144, 5.337, 15.696], [7.57, 5.156, 11.919], [3.3, 6.05, 12.172], [3.102, 7.544, 6.56], [8.665, 9.112, 10.681], [8.189, 1.908, 14.354], [4.099, 1.05, 18.604], [6.247, 9.42, 9.984], [0.254, 3.745, 12.914], [1.548, 0.101, 10.363], [10.264, 1.69, 9.348], [6.547, 5.482, 9.537], [8.439, 3.415, 14.871], [1.259, 4.335, 6.151], [4.125, 8.691, 8.695], [1.597, 5.674, 10.039], [7.865, 5.227, 7.367], [2.407, 1.551, 6.427], [9.504, 9.122, 16.349], [0.982, 8.813, 12.735], [0.943, 5.465, 8.574], [9.067, 4.085, 7.446], [7.711, 9.156, 9.382], [9.087, 3.482, 16.344], [0.387, 9.993, 7.976], [8.809, 10.154, 11.909], [6.245, 9.766, 17.654], [1.448, 0.438, 5.731], [8.693, 1.159, 11.356], [5.92, 1.545, 13.039], [7.754, 7.709, 8.665], [9.444, 4.141, 13.803], [8.077, 10.421, 8.432], [7.007, 4.386, 10.627], [1.859, 9.523, 20.032], [0.643, 8.482, 5.794], [5.111, 9.277, 6.355], [0.287, 9.986, 6.353], [4.492, 8.036, 7.238], [2.027, 2.975, 5.693], [0.948, 0.635, 8.978], [1.867, 4.512, 7.654], [10.327, 3.214, 11.448], [8.371, 9.615, 23.056], [6.04, 6.017, 20.553], [4.49, 9.608, 24.543], [8.617, 2.602, 20.747], [10.176, 7.738, 20.502], [3.485, 0.692, 15.248], [8.692, 6.053, 20.918], [5.052, 0.768, 16.666], [3.305, 9.495, 20.774], [4.861, 7.727, 20.513], [0.536, 0.854, 24.154], [2.369, 2.501, 18.856], [7.256, 0.866, 22.773], [6.48, 7.891, 19.193], [1.893, 8.866, 16.813], [5.787, 0.861, 24.167], [0.411, 10.236, 17.316], [3.128, 6.099, 23.062], [6.407, 6.384, 17.263], [1.681, 9.601, 24.581], [4.394, 9.078, 16.191], [4.49, 6.103, 24.544], [3.589, 6.091, 20.961], [1.682, 6.099, 24.581], [2.325, 9.809, 12.707], [6.935, 6.115, 24.595], [1.685, 2.6, 24.58], [4.055, 7.722, 18.622], [4.54, 4.359, 22.579], [0.538, 7.852, 24.158], [4.536, 0.856, 22.582], [0.537, 4.352, 24.157], [4.93, 0.928, 20.44], [8.585, 7.096, 14.263], [4.493, 2.611, 24.536], [6.819, 4.044, 19.187], [7.591, 9.643, 19.272], [10.296, 4.487, 20.373], [3.313, 7.69, 14.366], [10.17, 0.847, 20.504], [1.151, 8.392, 19.147], [4.771, 4.456, 20.503], [9.783, 0.866, 22.57], [3.38, 2.543, 20.767], [9.787, 7.86, 22.574], [4.54, 7.851, 22.584], [9.74, 9.615, 24.528], [5.787, 4.361, 24.169], [8.373, 6.115, 23.062], [5.864, 9.676, 20.63], [7.258, 7.863, 22.777], [6.936, 2.612, 24.589], [6.933, 9.612, 24.586], [8.643, 9.741, 20.986], [7.581, 6.078, 19.13], [6.355, 0.249, 15.262], [2.009, 0.851, 22.766], [9.741, 6.109, 24.535], [1.571, 0.424, 19.239], [8.371, 2.616, 23.058], [3.126, 9.602, 23.064], [1.05, 0.154, 15.333], [1.807, 2.043, 15.435], [0.767, 6.108, 20.681], [9.785, 4.363, 22.573], [2.014, 7.85, 22.772], [7.258, 4.368, 22.778], [2.01, 4.351, 22.767], [0.693, 2.575, 20.351], [9.744, 2.611, 24.53], [5.789, 7.859, 24.171], [3.126, 2.603, 23.059], [9.884, 7.715, 15.358], [3.198, 2.752, 16.788], [4.668, 2.718, 12.349], [4.234, 3.927, 13.539], [8.846, 7.858, 19.005], [0.92, 1.749, 17.283], [0.866, 8.268, 14.267], [10.33, 6.368, 16.493], [9.411, 0.201, 18.724], [2.673, 9.301, 15.246], [0.704, 9.642, 21.19], [1.187, 4.22, 18.556], [5.934, 2.677, 21.04], [4.546, 3.987, 16.876], [9.262, 4.924, 18.685], [4.0, 4.103, 18.686], [7.405, 5.827, 13.625], [4.053, 6.086, 13.955], [5.776, 6.551, 13.654], [7.15, 4.398, 14.731], [0.042, 4.583, 17.04], [1.09, 2.598, 13.651], [7.714, 10.096, 13.094], [5.423, 7.979, 17.436], [0.958, 5.165, 12.618], [5.739, 2.666, 16.585]]}, "run_times": ["melt and quench of 2 cells with the learned potential PET-MAD, 64 runs (170 atoms): 3,146 to 6,176 s each on 4 vCPUs (AMD EPYC, Intel Xeon).", "r²SCAN relaxation, 128 runs (170 atoms): 121 to 944 s each on 16 vCPUs (AMD EPYC, Intel Xeon).", "HSE06 single point, 4 runs (170 atoms): 525 to 1,645 s each on 16 vCPUs (AMD EPYC, Intel Xeon)."]}